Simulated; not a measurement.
{"formula": "Ba2MnPoO6", "space_group": "Fm-3m", "property": "Bader charges", "method": {"name": "r²SCAN+U (U = 1.7 eV on Mn), with Bader's analysis of the density", "program": "our DFT code", "known_error": "In our tests on over 100 crystals, our DFT code's and VASP's mean charges of an element differed by 0.01 e in the median, and by about 0.3 e at most, in perchlorates, where our DFT code's match a calculation with all the electrons."}, "notes": ["A Bader charge is not an oxidation state: in a salt it's usually smaller, and in an alloy it also counts how the atoms share the space.", "Our own script averages the atoms' charges, and gives any maximum of the density on a bond between two like atoms of a non-metal or metalloid to those atoms.", "The values leave out spin–orbit coupling.", "The remaining notes are on the crystal's structure and ground state.", "Nearly all the compounds of Po from which the hull is built are copies of like elements' compounds, so a missing competing phase is likelier than usual.", "A non-collinear magnetic order, of which none was calculated, may be lower.", "The ground state's two gaps alone don't show whether spin–orbit coupling has inverted the bands.", "Without spin–orbit coupling, the gap in r²SCAN+U of a compound of Pb, Bi or Po can be far wider than the real one, as it is in PbTe and Bi₂Te₃.", "With spin–orbit coupling a gap in r²SCAN+U is usually too narrow, unless the bands are inverted, so it needn't be nearer the real one than the gap without.", "r²SCAN+U can choose the wrong magnetic order, or give one to a crystal that really has none."], "caution": "The crystal's structure or ground state is in some doubt; see the notes after the results.", "values": {"mean_charges_e": {"Ba": 1.58, "Mn": 1.97, "Po": 2.46, "O": -1.27}, "mean_basin_volumes_Å3": {"Ba": 21.8, "Mn": 7.0, "Po": 13.9, "O": 12.9}}, "structure": {"cell": {"a": 8.278}, "sites": [["Ba", "8c", 0.25, 0.25, 0.25], ["Mn", "4a", 0, 0, 0], ["Po", "4b", 0.5, 0.5, 0.5], ["O", "24e", 0.2351, 0, 0]], "relaxed_in": "r²SCAN+U (U = 1.7 eV on Mn)", "starting_structure": "a guess, made by putting other elements into another crystal's structure, with its cell estimated from like compounds, by learned potentials and a fit to DFT's volumes"}, "ground_state": {"method": "r²SCAN+U", "program": "our DFT code", "energy_above_hull_meV_per_atom": 26, "magnetic_order": "antiferromagnetic"}, "notes_on_the_results": {"notes": ["The remaining notes are on the crystal's structure and ground state.", "In rougher runs, whose k-points may differ, another magnetic order lies only 0.6 meV per Mn below the one that is given, and has a gap in r²SCAN+U that is about 0.5 eV wider."]}, "run_times": {"this_property": ["Our DFT code, r²SCAN+U single point with Bader charges (20 atoms, 256 k-points, spin-polarised): 46 s on 16 vCPUs (Intel Xeon)."]}}